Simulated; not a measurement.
{"formula": "FeCoAlB2", "space_group": "Amm2", "property": "Bader charges", "method": {"name": "r²SCAN, with Bader's analysis of the density", "program": "our DFT code", "known_error": "In our tests on over 100 crystals, our DFT code's and VASP's mean charges of an element differed by 0.01 e in the median, and by about 0.3 e at most, in perchlorates, where our DFT code's match a calculation with all the electrons."}, "notes": ["Sites are numbered by element in the order of the structure's list, and are given only where an element's atoms differ by 0.05 e or more.", "A Bader charge is not an oxidation state: in a salt it's usually smaller, and in an alloy it also counts how the atoms share the space.", "Our own script averages the atoms' charges, and gives any maximum of the density on a bond between two like atoms of a non-metal or metalloid to those atoms.", "Electrons between the atoms, as in an electride, count as an atom's unless the density has a maximum there.", "The remaining notes are on the crystal's structure and ground state.", "r²SCAN puts the magnetic metals Cr, Fe and Co too low in energy beside many of their compounds, so one that has been made can seem unstable, most of all where that element is among its competing phases.", "r²SCAN can give a metal moments that are too large, or that the real one lacks, and can choose the wrong order."], "structure": {"cell": {"a": 2.784, "b": 2.943, "c": 10.926}, "sites": [["Fe", "2a", 0, 0, 0], ["Co", "2a", 0, 0, 0.2906], ["Al", "2b", 0.5, 0, 0.6461], ["B", "2b", 0.5, 0, 0.4404], ["B", "2b", 0.5, 0, 0.8532]], "relaxed_in": "r²SCAN", "starting_structure": "a calculated one from the Open Quantum Materials Database"}, "values": {"mean_charges_e": {"Fe": -0.16, "Co": -0.35, "Al": 1.92, "B": -0.71}, "charges_of_unlike_sites_e": {"B1": -0.74, "B2": -0.67}, "mean_basin_volumes_Å3": {"Fe": 11.4, "Co": 11.7, "Al": 5.8, "B": 7.9}}, "ground_state": {"method": "r²SCAN", "program": "our DFT code", "energy_above_hull_meV_per_atom": 53, "magnetic_order": "ferromagnetic"}, "run_times": {"this_property": ["Our DFT code, r²SCAN single point with Bader charges (5 atoms, 1,872 k-points, spin-polarised): 96 s on 4 vCPUs (AMD EPYC)."]}}